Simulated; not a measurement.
{"material": "Ta on F-terminated diamond(111)", "family": "contacts to diamond", "design": {"semiconductor": "diamond", "face": "(111)", "contact": "Ta", "termination": "F"}, "name": "Ta on F-terminated diamond(111)", "semiconductor": "diamond", "semiconductor_face": "(111)", "contact": "Ta", "contact_structure": "bcc", "contact_space_group": "Im-3m", "spin": "none, so any magnetic order is left out", "terminating_element": "F", "segregated_element": null, "method": "Periodic cells of alternating semiconductor and contact, each with two interfaces and its own orientation of the contact, which takes the strain. The learned potential PET-MAD chose each cell's endings and arrangement. Our DFT code then relaxed all but the semiconductor's middle in r²SCAN (PAW, 480 eV). A barrier joins r²SCAN's Fermi level to the bulk's HSE06 band edges through the electrostatic potential in that middle, with spin–orbit coupling in the valence edge. It and the interface energy are means of the cell's two interfaces. The interface energy is against the bulk semiconductor and the strained contact, whose strain energy is the learned potential's, at the chemical potentials given, which are in the middle of any range that is left free, and against the pure element for any added atoms. That with no reservoir has each cell at the potentials that favour it least, of those that the two crystals allow. A relaxation has settled once its forces are under 0.12 eV/Å and the next step promises under 0.03 eV, or once they are under 0.35 eV/Å and two steps have gained under 0.03 eV.", "check_against_measurements": {"summary": "This method failed its comparison with measurements on such contacts. Against published hole barriers of 38 contacts on bare or terminated diamond, it was 0.62 eV off (root mean square), and 0.31 eV too high on average. The difference between two contacts or terminations was 0.66 eV off, which ties with the 0.67 eV of predicting none. Compounds and interface energies are unchecked. That comparison came before terminated faces were made to keep their order, and a rerun of most of those cases was no better. The calculated gap is 5.30 eV, against a measured 5.47 (as quoted by Baumann and Nemanich, Journal of Applied Physics 83, 2072, 1998). So these values are this method's, and aren't known to be a real contact's.", "properties": {}}, "notes": ["the interface energy includes the added atoms' binding, against their own gas or crystal, so it can be negative", "every interface is clean and at 0 K; the search lets the outer 3 to 4 Å of each crystal mix, which for a reactive metal can take up most or all of the contact, as that may be only 11 Å thick", "the search is short and can miss the lowest arrangement, and the barriers have no image lowering or band bending", "the k-mesh is shifted to leave out the zone's centre, so states at a band's very edge aren't sampled; a negative barrier means that the Fermi level lies in the band, and its size is rough", "VASP supplied the band edges' small steps from the k-mesh to the true extrema, and the spin–orbit shift", "each face has one terminating atom for each of its outer atoms, and the search favoured arrangements that keep that layer on it under the contact"], "caution": "Some of these results are doubtful; see the notes after them.", "electron_barrier_eV": 1.12, "hole_barrier_eV": 4.17, "hse06_band_gap_eV": 5.3, "interface_energy_J_per_m2": -3.07, "interface_energy_with_no_reservoir_J_per_m2": -3.07, "values_are": "means over the cells", "cells_without_a_result": 0, "barrier_standard_error_eV": 0.13, "barrier_standard_error_is": "from these cells' scatter", "chemical_potentials_against_the_elements_eV": {"C": 0.0, "Ta": 0.0}, "cells": [{"contact_face": "(110)", "contact_strains_percent": [6.3, 0.3], "area_angstrom2": 49.4, "formula": "C162F18Ta36", "electron_barrier_eV": 1.2, "hole_barrier_eV": 4.1, "interface_energy_J_per_m2": -3.1, "k_mesh": [4, 4, 1], "largest_force_eV_per_angstrom": 0.136, "relaxation_settled": true, "thickest_mixed_layer_angstrom": 0.0, "contact_atoms": 36, "contact_atoms_over_3.6_angstrom_from_the_semiconductors": 36, "structure_from_the_learned_potential": {"lattice_angstrom": [[-1.259, 6.541, 0.0], [-7.553, 0.0, 0.0], [0.923, 0.038, 35.892]], "species": ["Ta", "Ta", "Ta", "Ta", "Ta", "Ta", "Ta", "Ta", "Ta", "Ta", "Ta", "Ta", "F", "F", "F", "F", "F", "F", "F", "F", "F", "C", "C", "C", "C", "C", "C", "C", "C", "C", "C", "C", "C", "C", "C", "C", "C", "C", "C", "C", "C", "C", "C", "C", "C", "C", "C", "C", "C", "C", "C", "C", "C", "C", "C", "C", "C", "C", "C", "C", "C", "C", "C", "C", "C", "C", "C", "C", "C", "C", "C", "C", "C", "C", "C", "C", "C", "C", "C", "C", "C", "C", "C", "C", "C", "C", "C", "C", "C", "C", "C", "C", "C", "C", "C", "C", "C", "C", "C", "C", "C", "C", "C", "C", "C", "C", "C", "C", "C", "C", "C", "C", "C", "C", "C", "C", "C", "C", "C", "C", "C", "C", "C", "C", "C", "C", "C", "C", "C", "C", "C", "C", "C", "C", "C", "C", "C", "C", "C", "C", "C", "C", "C", "C", "C", "C", "C", "C", "C", "C", "C", "C", "C", "C", "C", "C", "C", "C", "C", "C", "C", "C", "C", "C", "C", "C", "C", "C", "C", "C", "C", "C", "C", "C", "C", "C", "C", "C", "C", "C", "C", "C", "C", "F", "F", "F", "F", "F", "F", "F", "F", "F", "Ta", "Ta", "Ta", "Ta", "Ta", "Ta", "Ta", "Ta", "Ta", "Ta", "Ta", "Ta", "Ta", "Ta", "Ta", "Ta", "Ta", "Ta", "Ta", "Ta", "Ta", "Ta", "Ta", "Ta"], "cartesian_positions_angstrom": [[-5.144, 0.682, -14.479], [-5.772, 3.95, -14.481], [-3.044, 2.859, -14.471], [-3.679, 6.134, -14.472], [-0.948, 5.045, -14.469], [-7.868, 1.768, -14.469], [-6.092, 5.566, -12.368], [-5.451, 2.333, -12.365], [-8.185, 3.394, -12.366], [-3.361, 4.513, -12.365], [-2.744, 1.21, -12.358], [-7.545, 0.144, -12.352], [-1.263, 0.725, -9.855], [-3.784, 5.072, -9.854], [-6.299, 5.087, -9.859], [-5.034, 2.917, -9.858], [-6.303, 0.731, -9.846], [-3.788, 0.729, -9.846], [-2.521, 2.909, -9.849], [-7.567, 2.921, -9.85], [-1.256, 5.078, -9.845], [-2.522, 2.903, -8.445], [-1.264, 5.087, -8.445], [-1.265, 0.724, -8.445], [-6.302, 0.731, -8.441], [-3.78, 5.082, -8.443], [-5.041, 2.906, -8.446], [-3.777, 0.729, -8.441], [-7.561, 2.909, -8.438], [-6.297, 5.093, -8.445], [-2.523, 5.811, -7.962], [-5.036, 5.814, -7.965], [-1.266, 3.633, -7.964], [-3.78, 3.631, -7.966], [-5.038, 1.454, -7.966], [-2.518, 1.45, -7.958], [-7.559, 1.454, -7.959], [-7.558, 5.817, -7.968], [-6.298, 3.638, -7.975], [-2.518, 5.811, -6.411], [-1.265, 3.633, -6.414], [-2.515, 1.454, -6.409], [-3.78, 3.63, -6.416], [-5.036, 5.813, -6.412], [-7.56, 1.455, -6.408], [-5.039, 1.451, -6.413], [-7.554, 5.816, -6.414], [-6.297, 3.632, -6.42], [-1.261, 2.183, -5.899], [-3.778, 2.175, -5.901], [-8.812, 6.544, -5.902], [-2.517, -0.001, -5.903], [-5.039, -0.003, -5.905], [-6.298, 2.179, -5.902], [-7.559, 4.362, -5.905], [-5.035, 4.356, -5.903], [-2.52, 4.36, -5.903], [-1.26, 2.179, -4.361], [-6.295, 6.541, -4.363], [-5.037, 4.359, -4.36], [-3.777, 2.18, -4.358], [-2.518, -0.004, -4.36], [-6.298, 2.181, -4.36], [-2.517, 4.362, -4.362], [-7.557, 4.362, -4.36], [-7.555, -0.0, -4.359], [-5.037, 2.903, -3.849], [-6.296, 5.086, -3.846], [-6.292, 0.729, -3.849], [-2.518, 2.908, -3.848], [-3.777, 5.087, -3.849], [-3.777, 0.728, -3.851], [-7.556, 2.907, -3.85], [-1.26, 5.088, -3.848], [-1.264, 0.728, -3.847], [-5.036, 2.907, -2.313], [-6.294, 5.088, -2.313], [-6.294, 0.727, -2.313], [-2.518, 2.907, -2.313], [-3.777, 5.088, -2.313], [-3.777, 0.727, -2.313], [-7.553, 2.907, -2.313], [-1.259, 5.088, -2.313], [-1.259, 0.727, -2.313], [-3.777, 3.634, -1.799], [-5.036, 5.814, -1.799], [-5.036, 1.454, -1.799], [-1.259, 3.634, -1.799], [-2.518, 5.814, -1.799], [-2.518, 1.454, -1.799], [-6.294, 3.634, -1.799], [-7.553, 5.814, -1.799], [-7.553, 1.454, -1.799], [-3.777, 3.634, -0.257], [-5.036, 5.814, -0.257], [-5.036, 1.454, -0.257], [-1.259, 3.634, -0.257], [-2.518, 5.814, -0.257], [-2.518, 1.454, -0.257], [-6.294, 3.634, -0.257], [-7.553, 5.814, -0.257], [-7.553, 1.454, -0.257], [-2.518, 4.361, 0.257], [-3.777, 6.541, 0.257], [-3.777, 2.18, 0.257], [-7.553, 4.361, 0.257], [-1.259, 6.541, 0.257], [-1.259, 2.18, 0.257], [-5.036, 4.361, 0.257], [-6.294, 6.541, 0.257], [-6.294, 2.18, 0.257], [-2.518, 4.361, 1.799], [-3.777, 6.541, 1.799], [-3.777, 2.18, 1.799], [-7.553, 4.361, 1.799], [-1.259, 6.541, 1.799], [-1.259, 2.18, 1.799], [-5.036, 4.361, 1.799], [-6.294, 6.541, 1.799], [-6.294, 2.18, 1.799], [-1.259, 5.088, 2.313], [-1.259, 0.727, 2.313], [-2.518, 2.907, 2.313], [-6.294, 5.088, 2.313], [-6.294, 0.727, 2.313], [-7.553, 2.907, 2.313], [-3.777, 5.088, 2.313], [-3.777, 0.727, 2.313], [-5.036, 2.907, 2.313], [-1.259, 5.093, 3.851], [-1.258, 0.729, 3.85], [-2.518, 2.911, 3.848], [-6.295, 5.087, 3.847], [-6.293, 0.724, 3.852], [-7.554, 2.908, 3.848], [-3.774, 5.088, 3.849], [-3.777, 0.728, 3.85], [-5.035, 2.904, 3.852], [-5.037, 1.451, 4.364], [-7.553, 5.813, 4.363], [-6.295, 3.633, 4.36], [-2.518, 5.817, 4.362], [-1.258, 3.638, 4.36], [-5.035, 5.814, 4.363], [-2.518, 1.456, 4.36], [-7.552, 1.453, 4.361], [-3.779, 3.636, 4.362], [-5.034, 5.818, 5.906], [-7.554, 5.814, 5.904], [-5.038, 1.454, 5.905], [-2.517, 5.817, 5.906], [-6.295, 3.636, 5.901], [-2.516, 1.454, 5.904], [-1.262, 3.635, 5.904], [-3.779, 3.637, 5.904], [-7.553, 1.453, 5.904], [-3.776, 2.182, 6.418], [-3.777, 6.544, 6.418], [-6.293, 2.183, 6.413], [-6.295, 6.541, 6.414], [-1.256, 6.542, 6.413], [-1.259, 2.18, 6.414], [-7.555, 4.36, 6.412], [-5.036, 4.363, 6.413], [-2.519, 4.359, 6.419], [-3.776, 6.54, 7.97], [-6.295, 2.186, 7.959], [-3.776, 2.182, 7.973], [-7.554, 0.001, 7.962], [-5.038, 4.364, 7.965], [-7.554, 4.364, 7.962], [-1.257, 2.181, 7.965], [-5.038, 0.005, 7.964], [-2.516, 4.356, 7.973], [-5.037, 2.914, 8.442], [-1.259, 0.726, 8.445], [-2.514, 2.903, 8.447], [-7.553, 2.91, 8.442], [-3.777, 0.729, 8.439], [-1.257, 5.091, 8.446], [-3.774, 5.085, 8.446], [-6.296, 0.733, 8.44], [-6.299, 5.092, 8.442], [-5.034, 2.922, 9.851], [-1.241, 0.725, 9.853], [-7.56, 2.908, 9.849], [-6.305, 0.735, 9.848], [-1.257, 5.087, 9.857], [-3.772, 5.088, 9.857], [-6.293, 5.086, 9.852], [-2.516, 2.914, 9.87], [-3.765, 0.73, 9.86], [-6.94, 1.803, 12.333], [-2.748, 6.164, 12.334], [-7.566, 5.078, 12.339], [-4.836, 3.981, 12.335], [-2.121, 2.895, 12.356], [-4.202, 0.719, 12.357], [-7.264, 3.442, 14.449], [-6.627, 0.172, 14.45], [-2.436, 4.536, 14.461], [-1.807, 1.256, 14.459], [-5.161, 5.618, 14.461], [-4.531, 2.357, 14.461], [-7.577, 5.08, 16.787], [-2.751, 6.17, 16.789], [-4.22, 0.72, 16.79], [-6.948, 1.809, 16.786], [-2.12, 2.899, 16.79], [-4.85, 3.99, 16.788], [-6.628, 0.176, 19.089], [-1.804, 1.265, 19.089], [-4.53, 2.356, 19.087], [-7.261, 3.445, 19.088], [-2.431, 4.536, 19.088], [-5.162, 5.625, 19.086]]}, "structure_relaxed_in_r2scan": {"lattice_angstrom": [[-1.259, 6.541, 0.0], [-7.553, 0.0, 0.0], [0.918, 0.057, 38.537]], "species": ["Ta", "Ta", "Ta", "Ta", "Ta", "Ta", "Ta", "Ta", "Ta", "Ta", "Ta", "Ta", "F", "F", "F", "F", "F", "F", "F", "F", "F", "C", "C", "C", "C", "C", "C", "C", "C", "C", "C", "C", "C", "C", "C", "C", "C", "C", "C", "C", "C", "C", "C", "C", "C", "C", "C", "C", "C", "C", "C", "C", "C", "C", "C", "C", "C", "C", "C", "C", "C", "C", "C", "C", "C", "C", "C", "C", "C", "C", "C", "C", "C", "C", "C", "C", "C", "C", "C", "C", "C", "C", "C", "C", "C", "C", "C", "C", "C", "C", "C", "C", "C", "C", "C", "C", "C", "C", "C", "C", "C", "C", "C", "C", "C", "C", "C", "C", "C", "C", "C", "C", "C", "C", "C", "C", "C", "C", "C", "C", "C", "C", "C", "C", "C", "C", "C", "C", "C", "C", "C", "C", "C", "C", "C", "C", "C", "C", "C", "C", "C", "C", "C", "C", "C", "C", "C", "C", "C", "C", "C", "C", "C", "C", "C", "C", "C", "C", "C", "C", "C", "C", "C", "C", "C", "C", "C", "C", "C", "C", "C", "C", "C", "C", "C", "C", "C", "C", "C", "C", "C", "C", "C", "F", "F", "F", "F", "F", "F", "F", "F", "F", "Ta", "Ta", "Ta", "Ta", "Ta", "Ta", "Ta", "Ta", "Ta", "Ta", "Ta", "Ta", "Ta", "Ta", "Ta", "Ta", "Ta", "Ta", "Ta", "Ta", "Ta", "Ta", "Ta", "Ta"], "cartesian_positions_angstrom": [[-5.137, 0.661, -15.888], [-5.767, 3.932, -15.889], [-3.04, 2.842, -15.888], [-3.669, 6.112, -15.89], [-0.942, 5.022, -15.889], [-7.865, 1.751, -15.89], [-6.078, 5.567, -13.761], [-5.453, 2.297, -13.762], [-8.181, 3.385, -13.764], [-3.354, 4.479, -13.761], [-2.728, 1.205, -13.763], [-7.553, 0.116, -13.764], [-1.258, 0.732, -9.835], [-3.778, 5.084, -9.837], [-6.291, 5.089, -9.837], [-5.036, 2.913, -9.837], [-6.297, 0.73, -9.836], [-3.779, 0.724, -9.837], [-2.518, 2.909, -9.835], [-7.555, 2.903, -9.836], [-1.257, 5.086, -9.836], [-2.517, 2.908, -8.474], [-1.26, 5.09, -8.474], [-1.26, 0.727, -8.474], [-6.295, 0.728, -8.474], [-3.776, 5.088, -8.475], [-5.036, 2.908, -8.475], [-3.778, 0.728, -8.476], [-7.553, 2.909, -8.474], [-6.294, 5.087, -8.475], [-2.518, 5.815, -7.97], [-5.036, 5.815, -7.974], [-1.258, 3.636, -7.972], [-3.777, 3.634, -7.973], [-5.036, 1.454, -7.971], [-2.519, 1.454, -7.972], [-7.554, 1.454, -7.974], [-7.553, 5.815, -7.973], [-6.294, 3.634, -7.971], [-2.518, 5.813, -6.422], [-1.26, 3.636, -6.424], [-2.516, 1.454, -6.425], [-3.778, 3.633, -6.426], [-5.035, 5.815, -6.426], [-7.553, 1.454, -6.426], [-5.035, 1.454, -6.425], [-7.554, 5.815, -6.426], [-6.294, 3.635, -6.425], [-1.258, 2.182, -5.912], [-3.776, 2.179, -5.911], [-8.813, 6.542, -5.911], [-2.518, 0.001, -5.91], [-5.035, -0.0, -5.911], [-6.294, 2.181, -5.911], [-7.553, 4.362, -5.91], [-5.035, 4.362, -5.911], [-2.52, 4.359, -5.909], [-1.258, 2.179, -4.37], [-6.292, 6.543, -4.369], [-5.036, 4.36, -4.369], [-3.776, 2.182, -4.369], [-2.518, -0.002, -4.368], [-6.294, 2.18, -4.369], [-2.519, 4.36, -4.367], [-7.555, 4.362, -4.367], [-7.554, 0.001, -4.369], [-5.035, 2.907, -3.854], [-6.295, 5.089, -3.855], [-6.294, 0.727, -3.854], [-2.516, 2.906, -3.854], [-3.778, 5.086, -3.854], [-3.774, 0.728, -3.854], [-7.553, 2.907, -3.855], [-1.261, 5.089, -3.854], [-1.26, 0.726, -3.854], [-5.036, 2.907, -2.313], [-6.294, 5.088, -2.313], [-6.294, 0.727, -2.313], [-2.518, 2.907, -2.313], [-3.777, 5.088, -2.313], [-3.777, 0.727, -2.313], [-7.553, 2.907, -2.313], [-1.259, 5.088, -2.313], [-1.259, 0.727, -2.313], [-3.777, 3.634, -1.799], [-5.036, 5.814, -1.799], [-5.036, 1.454, -1.799], [-1.259, 3.634, -1.799], [-2.518, 5.814, -1.799], [-2.518, 1.454, -1.799], [-6.294, 3.634, -1.799], [-7.553, 5.814, -1.799], [-7.553, 1.454, -1.799], [-3.777, 3.634, -0.257], [-5.036, 5.814, -0.257], [-5.036, 1.454, -0.257], [-1.259, 3.634, -0.257], [-2.518, 5.814, -0.257], [-2.518, 1.454, -0.257], [-6.294, 3.634, -0.257], [-7.553, 5.814, -0.257], [-7.553, 1.454, -0.257], [-2.518, 4.361, 0.257], [-3.777, 6.541, 0.257], [-3.777, 2.18, 0.257], [-7.553, 4.361, 0.257], [-1.259, 6.541, 0.257], [-1.259, 2.18, 0.257], [-5.036, 4.361, 0.257], [-6.294, 6.541, 0.257], [-6.294, 2.18, 0.257], [-2.518, 4.361, 1.799], [-3.777, 6.541, 1.799], [-3.777, 2.18, 1.799], [-7.553, 4.361, 1.799], [-1.259, 6.541, 1.799], [-1.259, 2.18, 1.799], [-5.036, 4.361, 1.799], [-6.294, 6.541, 1.799], [-6.294, 2.18, 1.799], [-1.259, 5.088, 2.313], [-1.259, 0.727, 2.313], [-2.518, 2.907, 2.313], [-6.294, 5.088, 2.313], [-6.294, 0.727, 2.313], [-7.553, 2.907, 2.313], [-3.777, 5.088, 2.313], [-3.777, 0.727, 2.313], [-5.036, 2.907, 2.313], [-1.256, 5.087, 3.854], [-1.259, 0.726, 3.854], [-2.516, 2.908, 3.854], [-6.295, 5.089, 3.853], [-6.294, 0.728, 3.854], [-7.553, 2.907, 3.854], [-3.776, 5.086, 3.854], [-3.777, 0.726, 3.854], [-5.036, 2.908, 3.854], [-5.035, 1.455, 4.368], [-7.552, 5.816, 4.369], [-6.295, 3.635, 4.367], [-2.516, 5.812, 4.367], [-1.258, 3.634, 4.37], [-5.035, 5.813, 4.366], [-2.518, 1.454, 4.367], [-7.554, 1.454, 4.369], [-3.776, 3.632, 4.369], [-5.036, 5.815, 5.909], [-7.551, 5.813, 5.911], [-5.035, 1.457, 5.91], [-2.516, 5.814, 5.91], [-6.294, 3.634, 5.908], [-2.52, 1.453, 5.91], [-1.259, 3.632, 5.912], [-3.776, 3.635, 5.911], [-7.553, 1.453, 5.911], [-3.776, 2.181, 6.428], [-3.776, 6.54, 6.424], [-6.295, 2.181, 6.423], [-6.293, 6.544, 6.423], [-1.257, 6.54, 6.425], [-1.26, 2.177, 6.425], [-7.553, 4.359, 6.423], [-5.036, 4.361, 6.423], [-2.516, 4.36, 6.426], [-3.777, 6.54, 7.972], [-6.292, 2.179, 7.971], [-3.776, 2.181, 7.975], [-7.553, -0.0, 7.971], [-5.036, 4.363, 7.97], [-7.553, 4.36, 7.971], [-1.256, 2.179, 7.972], [-5.038, -0.001, 7.97], [-2.516, 4.362, 7.973], [-5.036, 2.909, 8.474], [-1.259, 0.725, 8.476], [-2.515, 2.907, 8.476], [-7.55, 2.907, 8.473], [-3.778, 0.725, 8.474], [-1.257, 5.088, 8.475], [-3.776, 5.087, 8.476], [-6.295, 0.727, 8.475], [-6.295, 5.087, 8.474], [-5.037, 2.906, 9.834], [-1.253, 0.725, 9.836], [-7.549, 2.904, 9.832], [-6.295, 0.726, 9.835], [-1.261, 5.089, 9.834], [-3.773, 5.087, 9.836], [-6.296, 5.086, 9.834], [-2.516, 2.906, 9.838], [-3.784, 0.737, 9.836], [-6.954, 1.81, 13.7], [-2.757, 6.171, 13.702], [-7.581, 5.083, 13.699], [-4.852, 3.992, 13.704], [-2.126, 2.902, 13.704], [-4.228, 0.719, 13.704], [-7.268, 3.446, 15.83], [-6.638, 0.175, 15.83], [-2.443, 4.536, 15.832], [-1.813, 1.265, 15.831], [-5.17, 5.626, 15.832], [-4.54, 2.355, 15.832], [-7.582, 5.08, 18.141], [-2.755, 6.171, 18.141], [-4.225, 0.72, 18.142], [-6.952, 1.81, 18.141], [-2.126, 2.9, 18.142], [-4.854, 3.99, 18.141], [-6.634, 0.174, 20.342], [-1.808, 1.265, 20.342], [-4.536, 2.354, 20.342], [-7.263, 3.444, 20.341], [-2.438, 4.534, 20.342], [-5.165, 5.625, 20.342]]}}, {"contact_face": "(110)", "contact_strains_percent": [6.7, -6.7], "area_angstrom2": 38.4, "formula": "C126F14Ta30", "electron_barrier_eV": 1.28, "hole_barrier_eV": 4.02, "interface_energy_J_per_m2": -3.14, "k_mesh": [6, 4, 1], "largest_force_eV_per_angstrom": 0.21, "relaxation_settled": false, "thickest_mixed_layer_angstrom": 0.0, "contact_atoms": 30, "contact_atoms_over_3.6_angstrom_from_the_semiconductors": 30, "structure_from_the_learned_potential": {"lattice_angstrom": [[0.0, 4.361, 0.0], [-8.812, -2.18, 0.0], [-1.788, -0.001, 36.284]], "species": ["Ta", "Ta", "Ta", "Ta", "Ta", "Ta", "Ta", "Ta", "Ta", "Ta", "F", "F", "F", "F", "F", "F", "F", "C", "C", "C", "C", "C", "C", "C", "C", "C", "C", "C", "C", "C", "C", "C", "C", "C", "C", "C", "C", "C", "C", "C", "C", "C", "C", "C", "C", "C", "C", "C", "C", "C", "C", "C", "C", "C", "C", "C", "C", "C", "C", "C", "C", "C", "C", "C", "C", "C", "C", "C", "C", "C", "C", "C", "C", "C", "C", "C", "C", "C", "C", "C", "C", "C", "C", "C", "C", "C", "C", "C", "C", "C", "C", "C", "C", "C", "C", "C", "C", "C", "C", "C", "C", "C", "C", "C", "C", "C", "C", "C", "C", "C", "C", "C", "C", "C", "C", "C", "C", "C", "C", "C", "C", "C", "C", "C", "C", "C", "C", "C", "C", "C", "C", "C", "C", "C", "C", "C", "C", "C", "C", "C", "C", "C", "C", "F", "F", "F", "F", "F", "F", "F", "Ta", "Ta", "Ta", "Ta", "Ta", "Ta", "Ta", "Ta", "Ta", "Ta", "Ta", "Ta", "Ta", "Ta", "Ta", "Ta", "Ta", "Ta", "Ta", "Ta"], "cartesian_positions_angstrom": [[-1.495, 2.913, -14.608], [-8.539, -1.448, -14.607], [-3.259, 0.732, -14.597], [-6.775, 0.732, -14.597], [-5.017, 2.912, -14.596], [-3.218, 2.914, -12.421], [-6.811, -1.447, -12.423], [-1.469, 0.733, -12.408], [-8.563, 0.733, -12.409], [-5.014, 0.733, -12.412], [-1.253, 0.732, -9.874], [-8.807, 0.735, -9.87], [-2.536, 2.913, -9.852], [-7.548, -1.449, -9.858], [-3.784, 0.725, -9.837], [-6.282, 0.728, -9.835], [-5.024, 2.899, -9.826], [-1.263, 0.729, -8.448], [-8.813, 0.731, -8.446], [-2.529, 2.908, -8.437], [-7.55, -1.45, -8.444], [-5.039, 2.908, -8.433], [-3.784, 0.727, -8.434], [-6.295, 0.726, -8.435], [-1.265, 3.636, -7.972], [-8.814, -0.723, -7.976], [-2.522, 1.452, -7.962], [-7.552, 1.456, -7.966], [-3.783, -0.726, -7.954], [-6.296, -0.726, -7.955], [-5.04, 1.456, -7.952], [-0.002, 1.454, -6.417], [-1.262, 3.634, -6.414], [-2.52, 1.452, -6.41], [-7.557, 1.453, -6.412], [-3.778, -0.727, -6.408], [-5.034, 1.452, -6.405], [-6.297, -0.726, -6.406], [-8.815, -2.179, -5.903], [-2.52, 0.001, -5.901], [-1.261, 2.18, -5.906], [-3.777, 2.182, -5.897], [-7.557, 0.0, -5.9], [-6.296, 2.179, -5.9], [-5.035, -0.0, -5.894], [-1.26, 2.181, -4.36], [-3.777, 2.181, -4.359], [-6.297, 2.18, -4.36], [-8.814, 2.181, -4.36], [-2.518, 0.001, -4.363], [-5.038, -0.003, -4.358], [-7.555, -0.001, -4.361], [-5.038, 2.906, -3.848], [-2.519, 2.91, -3.85], [-3.778, 0.726, -3.853], [-8.811, 0.727, -3.851], [-1.261, 0.725, -3.853], [-6.296, 0.726, -3.853], [-7.554, -1.452, -3.851], [-5.036, 2.907, -2.313], [-2.518, 2.907, -2.313], [-3.777, 0.727, -2.313], [-8.812, 0.727, -2.313], [-1.259, 0.727, -2.313], [-6.294, 0.727, -2.313], [-7.553, -1.454, -2.313], [-3.777, -0.727, -1.799], [-1.259, 3.634, -1.799], [-2.518, 1.454, -1.799], [-7.553, 1.454, -1.799], [0.0, 1.454, -1.799], [-5.036, 1.454, -1.799], [-6.294, -0.727, -1.799], [-3.777, -0.727, -0.257], [-1.259, 3.634, -0.257], [-2.518, 1.454, -0.257], [-7.553, 1.454, -0.257], [0.0, 1.454, -0.257], [-5.036, 1.454, -0.257], [-6.294, -0.727, -0.257], [-2.518, 0.0, 0.257], [0.0, 4.361, 0.257], [-1.259, 2.18, 0.257], [-6.294, 2.18, 0.257], [-7.553, 0.0, 0.257], [-3.777, 2.18, 0.257], [-5.036, 0.0, 0.257], [-2.518, 0.0, 1.799], [0.0, 4.361, 1.799], [-1.259, 2.18, 1.799], [-6.294, 2.18, 1.799], [-7.553, 0.0, 1.799], [-3.777, 2.18, 1.799], [-5.036, 0.0, 1.799], [-1.259, 0.727, 2.313], [-7.553, -1.454, 2.313], [-8.812, 0.727, 2.313], [-5.036, 2.907, 2.313], [-6.294, 0.727, 2.313], [-2.518, 2.907, 2.313], [-3.777, 0.727, 2.313], [-1.264, 0.726, 3.851], [-7.557, -1.456, 3.852], [-8.817, 0.724, 3.852], [-5.039, 2.904, 3.852], [-6.297, 0.725, 3.853], [-2.523, 2.905, 3.852], [-3.782, 0.725, 3.853], [-3.78, -0.729, 4.365], [-7.557, 1.45, 4.364], [-6.298, -0.729, 4.363], [-1.262, 3.632, 4.366], [-5.039, 1.452, 4.366], [-0.004, 1.45, 4.365], [-2.522, 1.451, 4.366], [-3.782, -0.729, 5.903], [-5.044, 1.453, 5.904], [-6.303, -0.728, 5.902], [-2.525, 1.451, 5.907], [-1.266, 3.632, 5.91], [-7.561, 1.45, 5.904], [-0.004, 1.449, 5.909], [-5.042, -0.002, 6.409], [-6.303, 2.179, 6.413], [-2.524, -0.001, 6.419], [-7.561, -0.002, 6.42], [-3.782, 2.178, 6.415], [-0.006, -0.004, 6.423], [-1.263, 2.176, 6.418], [-5.045, -0.007, 7.953], [-6.302, 2.174, 7.961], [-3.789, 2.176, 7.964], [-2.531, -0.003, 7.973], [-7.565, -0.002, 7.972], [-1.271, 2.176, 7.979], [-8.821, -2.182, 7.983], [-6.299, 0.719, 8.445], [-3.793, 0.721, 8.443], [-5.047, 2.902, 8.439], [-7.555, -1.456, 8.447], [-2.535, 2.903, 8.449], [-0.01, 2.904, 8.455], [-1.271, 0.722, 8.456], [-5.042, 2.904, 9.833], [-6.286, 0.725, 9.85], [-3.788, 0.725, 9.842], [-7.557, -1.454, 9.861], [-2.546, 2.897, 9.861], [-0.005, 2.898, 9.878], [-1.267, 0.719, 9.88], [-5.05, 0.726, 12.394], [-8.598, 0.728, 12.395], [-1.506, 0.727, 12.396], [-3.256, 2.906, 12.409], [-6.845, -1.454, 12.406], [-5.045, 2.908, 14.581], [-6.802, 0.728, 14.581], [-3.288, 0.728, 14.583], [-8.567, -1.452, 14.591], [-1.523, 2.909, 14.593], [-6.801, -1.455, 16.953], [-8.564, 0.726, 16.954], [-1.519, 0.726, 16.955], [-3.284, 2.906, 16.954], [-5.043, 0.726, 16.951], [-8.563, -1.455, 19.316], [-1.514, 2.906, 19.314], [-3.281, 0.726, 19.315], [-5.045, 2.906, 19.317], [-6.804, 0.726, 19.318]]}, "structure_relaxed_in_r2scan": {"lattice_angstrom": [[0.0, 4.361, 0.0], [-8.812, -2.18, 0.0], [-1.8, 0.007, 38.951]], "species": ["Ta", "Ta", "Ta", "Ta", "Ta", "Ta", "Ta", "Ta", "Ta", "Ta", "F", "F", "F", "F", "F", "F", "F", "C", "C", "C", "C", "C", "C", "C", "C", "C", "C", "C", "C", "C", "C", "C", "C", "C", "C", "C", "C", "C", "C", "C", "C", "C", "C", "C", "C", "C", "C", "C", "C", "C", "C", "C", "C", "C", "C", "C", "C", "C", "C", "C", "C", "C", "C", "C", "C", "C", "C", "C", "C", "C", "C", "C", "C", "C", "C", "C", "C", "C", "C", "C", "C", "C", "C", "C", "C", "C", "C", "C", "C", "C", "C", "C", "C", "C", "C", "C", "C", "C", "C", "C", "C", "C", "C", "C", "C", "C", "C", "C", "C", "C", "C", "C", "C", "C", "C", "C", "C", "C", "C", "C", "C", "C", "C", "C", "C", "C", "C", "C", "C", "C", "C", "C", "C", "C", "C", "C", "C", "C", "C", "C", "C", "C", "C", "F", "F", "F", "F", "F", "F", "F", "Ta", "Ta", "Ta", "Ta", "Ta", "Ta", "Ta", "Ta", "Ta", "Ta", "Ta", "Ta", "Ta", "Ta", "Ta", "Ta", "Ta", "Ta", "Ta", "Ta"], "cartesian_positions_angstrom": [[-1.475, 2.9, -16.007], [-8.522, -1.46, -16.007], [-3.238, 0.72, -16.004], [-6.759, 0.721, -16.004], [-4.999, 2.901, -16.002], [-3.231, 2.901, -13.766], [-6.769, -1.46, -13.766], [-1.472, 0.72, -13.774], [-8.53, 0.72, -13.774], [-4.999, 0.721, -13.767], [-1.256, 0.72, -9.836], [-8.808, 0.73, -9.836], [-2.519, 2.905, -9.837], [-7.555, -1.456, -9.838], [-3.775, 0.727, -9.84], [-6.297, 0.727, -9.839], [-5.033, 2.912, -9.838], [-1.257, 0.726, -8.472], [-8.813, 0.725, -8.472], [-2.517, 2.907, -8.473], [-7.554, -1.454, -8.474], [-5.036, 2.907, -8.473], [-3.775, 0.727, -8.475], [-6.295, 0.727, -8.474], [-1.258, 3.634, -7.972], [-8.811, -0.728, -7.972], [-2.516, 1.453, -7.973], [-7.555, 1.454, -7.973], [-3.776, -0.727, -7.972], [-6.295, -0.727, -7.972], [-5.035, 1.452, -7.97], [0.001, 1.454, -6.425], [-1.258, 3.633, -6.425], [-2.517, 1.453, -6.426], [-7.554, 1.454, -6.426], [-3.776, -0.728, -6.425], [-5.035, 1.454, -6.423], [-6.294, -0.728, -6.425], [-8.812, -2.181, -5.912], [-2.517, -0.001, -5.912], [-1.258, 2.179, -5.912], [-3.774, 2.18, -5.908], [-7.553, 0.0, -5.91], [-6.295, 2.18, -5.909], [-5.035, -0.0, -5.909], [-1.259, 2.181, -4.368], [-3.775, 2.178, -4.366], [-6.295, 2.181, -4.367], [-8.811, 2.181, -4.369], [-2.517, 0.001, -4.369], [-5.036, -0.003, -4.367], [-7.552, 0.002, -4.368], [-5.034, 2.905, -3.854], [-2.518, 2.909, -3.855], [-3.778, 0.724, -3.855], [-8.812, 0.727, -3.856], [-1.258, 0.727, -3.856], [-6.293, 0.727, -3.855], [-7.553, -1.452, -3.855], [-5.036, 2.907, -2.313], [-2.518, 2.907, -2.313], [-3.777, 0.727, -2.313], [-8.812, 0.727, -2.313], [-1.259, 0.727, -2.313], [-6.294, 0.727, -2.313], [-7.553, -1.454, -2.313], [-3.777, -0.727, -1.799], [-1.259, 3.634, -1.799], [-2.518, 1.454, -1.799], [-7.553, 1.454, -1.799], [0.0, 1.454, -1.799], [-5.036, 1.454, -1.799], [-6.294, -0.727, -1.799], [-3.777, -0.727, -0.257], [-1.259, 3.634, -0.257], [-2.518, 1.454, -0.257], [-7.553, 1.454, -0.257], [0.0, 1.454, -0.257], [-5.036, 1.454, -0.257], [-6.294, -0.727, -0.257], [-2.518, 0.0, 0.257], [0.0, 4.361, 0.257], [-1.259, 2.18, 0.257], [-6.294, 2.18, 0.257], [-7.553, 0.0, 0.257], [-3.777, 2.18, 0.257], [-5.036, 0.0, 0.257], [-2.518, 0.0, 1.799], [0.0, 4.361, 1.799], [-1.259, 2.18, 1.799], [-6.294, 2.18, 1.799], [-7.553, 0.0, 1.799], [-3.777, 2.18, 1.799], [-5.036, 0.0, 1.799], [-1.259, 0.727, 2.313], [-7.553, -1.454, 2.313], [-8.812, 0.727, 2.313], [-5.036, 2.907, 2.313], [-6.294, 0.727, 2.313], [-2.518, 2.907, 2.313], [-3.777, 0.727, 2.313], [-1.259, 0.724, 3.856], [-7.551, -1.454, 3.855], [-8.812, 0.724, 3.856], [-5.037, 2.91, 3.854], [-6.294, 0.729, 3.854], [-2.52, 2.906, 3.855], [-3.78, 0.728, 3.854], [-3.778, -0.726, 4.365], [-7.554, 1.453, 4.365], [-6.295, -0.724, 4.366], [-1.26, 3.63, 4.367], [-5.037, 1.457, 4.364], [0.001, 1.45, 4.367], [-2.519, 1.451, 4.364], [-3.777, -0.728, 5.906], [-5.036, 1.456, 5.904], [-6.297, -0.727, 5.907], [-2.518, 1.452, 5.906], [-1.26, 3.634, 5.909], [-7.556, 1.453, 5.906], [-0.0, 1.453, 5.91], [-5.036, 0.001, 6.415], [-6.296, 2.18, 6.418], [-2.519, -0.001, 6.422], [-7.554, 0.001, 6.424], [-3.777, 2.18, 6.421], [-0.001, -0.001, 6.425], [-1.26, 2.18, 6.422], [-5.037, -0.003, 7.961], [-6.298, 2.179, 7.964], [-3.777, 2.18, 7.968], [-2.519, 0.001, 7.969], [-7.555, -0.002, 7.97], [-1.258, 2.182, 7.97], [-8.814, -2.179, 7.972], [-6.294, 0.726, 8.466], [-3.78, 0.726, 8.467], [-5.038, 2.905, 8.464], [-7.553, -1.455, 8.471], [-2.519, 2.908, 8.469], [0.001, 2.909, 8.471], [-1.261, 0.728, 8.47], [-5.036, 2.907, 9.827], [-6.306, 0.724, 9.831], [-3.771, 0.738, 9.831], [-7.555, -1.454, 9.837], [-2.518, 2.899, 9.836], [0.006, 2.908, 9.837], [-1.265, 0.729, 9.837], [-5.034, 0.731, 13.661], [-8.559, 0.731, 13.668], [-1.508, 0.732, 13.668], [-3.269, 2.912, 13.659], [-6.798, -1.449, 13.66], [-5.034, 2.91, 15.896], [-6.795, 0.731, 15.897], [-3.273, 0.729, 15.897], [-8.558, -1.45, 15.899], [-1.511, 2.91, 15.899], [-6.797, -1.452, 18.271], [-8.559, 0.728, 18.272], [-1.51, 0.728, 18.271], [-3.273, 2.909, 18.27], [-5.035, 0.729, 18.27], [-8.56, -1.453, 20.581], [-1.51, 2.908, 20.58], [-3.274, 0.728, 20.579], [-5.037, 2.908, 20.58], [-6.798, 0.728, 20.581]]}}, {"contact_face": "(110)", "contact_strains_percent": [1.6, -6.7], "area_angstrom2": 43.9, "formula": "C144F16Ta36", "electron_barrier_eV": 1.29, "hole_barrier_eV": 4.0, "interface_energy_J_per_m2": -3.19, "k_mesh": [6, 4, 1], "largest_force_eV_per_angstrom": 0.158, "relaxation_settled": false, "thickest_mixed_layer_angstrom": 0.0, "contact_atoms": 36, "contact_atoms_over_3.6_angstrom_from_the_semiconductors": 36, "structure_from_the_learned_potential": {"lattice_angstrom": [[0.0, 4.361, 0.0], [-10.071, 0.0, 0.0], [2.505, -0.012, 36.641]], "species": ["Ta", "Ta", "Ta", "Ta", "Ta", "Ta", "Ta", "Ta", "Ta", "Ta", "Ta", "Ta", "F", "F", "F", "F", "F", "F", "F", "F", "C", "C", "C", "C", "C", "C", "C", "C", "C", "C", "C", "C", "C", "C", "C", "C", "C", "C", "C", "C", "C", "C", "C", "C", "C", "C", "C", "C", "C", "C", "C", "C", "C", "C", "C", "C", "C", "C", "C", "C", "C", "C", "C", "C", "C", "C", "C", "C", "C", "C", "C", "C", "C", "C", "C", "C", "C", "C", "C", "C", "C", "C", "C", "C", "C", "C", "C", "C", "C", "C", "C", "C", "C", "C", "C", "C", "C", "C", "C", "C", "C", "C", "C", "C", "C", "C", "C", "C", "C", "C", "C", "C", "C", "C", "C", "C", "C", "C", "C", "C", "C", "C", "C", "C", "C", "C", "C", "C", "C", "C", "C", "C", "C", "C", "C", "C", "C", "C", "C", "C", "C", "C", "C", "C", "C", "C", "C", "C", "C", "C", "C", "C", "C", "C", "C", "C", "C", "C", "C", "C", "C", "C", "C", "C", "F", "F", "F", "F", "F", "F", "F", "F", "Ta", "Ta", "Ta", "Ta", "Ta", "Ta", "Ta", "Ta", "Ta", "Ta", "Ta", "Ta", "Ta", "Ta", "Ta", "Ta", "Ta", "Ta", "Ta", "Ta", "Ta", "Ta", "Ta", "Ta"], "cartesian_positions_angstrom": [[-5.435, 0.737, -14.702], [-2.077, 0.737, -14.702], [-3.756, 2.917, -14.701], [-8.791, 0.737, -14.694], [-7.114, 2.917, -14.691], [-0.397, 2.917, -14.691], [-7.082, 0.738, -12.468], [-0.421, 0.738, -12.47], [-3.754, 0.737, -12.449], [-8.787, 2.919, -12.446], [-5.406, 2.918, -12.44], [-2.101, 2.918, -12.443], [-3.778, 0.733, -9.879], [-2.508, 2.924, -9.872], [-5.04, 2.922, -9.875], [-1.243, 0.737, -9.853], [-6.309, 0.734, -9.854], [-10.056, 2.91, -9.829], [-8.811, 0.728, -9.828], [-7.564, 2.906, -9.836], [-3.775, 0.735, -8.459], [-2.516, 2.915, -8.455], [-5.043, 2.915, -8.457], [-1.251, 0.733, -8.448], [-6.3, 0.731, -8.448], [-10.068, 2.914, -8.432], [-8.812, 0.731, -8.435], [-7.562, 2.911, -8.438], [-3.78, 3.641, -7.984], [-2.514, 1.46, -7.978], [-5.037, 1.46, -7.981], [-6.301, 3.639, -7.967], [-1.26, 3.642, -7.966], [-10.068, 1.459, -7.956], [-7.554, 1.457, -7.958], [-8.813, 3.64, -7.948], [-3.774, 3.638, -6.423], [-5.033, 1.461, -6.423], [-2.518, 1.456, -6.421], [-6.292, 3.64, -6.414], [-1.259, 3.638, -6.414], [-7.551, 1.458, -6.412], [-10.071, 1.456, -6.408], [-8.809, 3.636, -6.406], [-3.774, 2.185, -5.91], [-5.032, 4.368, -5.913], [-2.517, 4.364, -5.908], [-6.293, 2.185, -5.903], [-1.26, 2.184, -5.905], [-7.552, 4.366, -5.9], [-10.069, 4.362, -5.9], [-8.81, 2.183, -5.898], [-3.776, 2.184, -4.366], [-5.034, 4.365, -4.367], [-10.071, 0.0, -4.36], [-7.551, 0.003, -4.36], [-2.518, 0.003, -4.364], [-8.811, 2.183, -4.36], [-1.261, 2.183, -4.362], [-6.292, 2.186, -4.361], [-3.776, 0.731, -3.854], [-5.033, 2.912, -3.852], [-1.258, 0.73, -3.852], [-2.518, 2.91, -3.852], [-8.811, 0.73, -3.85], [-0.0, 2.908, -3.85], [-6.292, 0.732, -3.852], [-7.552, 2.911, -3.85], [-3.777, 0.727, -2.313], [-5.036, 2.907, -2.313], [-1.259, 0.727, -2.313], [-2.518, 2.907, -2.313], [-8.812, 0.727, -2.313], [0.0, 2.907, -2.313], [-6.294, 0.727, -2.313], [-7.553, 2.907, -2.313], [-2.518, 1.454, -1.799], [-3.777, 3.634, -1.799], [0.0, 1.454, -1.799], [-1.259, 3.634, -1.799], [-7.553, 1.454, -1.799], [-8.812, 3.634, -1.799], [-5.036, 1.454, -1.799], [-6.294, 3.634, -1.799], [-2.518, 1.454, -0.257], [-3.777, 3.634, -0.257], [0.0, 1.454, -0.257], [-1.259, 3.634, -0.257], [-7.553, 1.454, -0.257], [-8.812, 3.634, -0.257], [-5.036, 1.454, -0.257], [-6.294, 3.634, -0.257], [-1.259, 2.18, 0.257], [-2.518, 4.361, 0.257], [-8.812, 2.18, 0.257], [0.0, 4.361, 0.257], [-6.294, 2.18, 0.257], [-7.553, 4.361, 0.257], [-3.777, 2.18, 0.257], [-5.036, 4.361, 0.257], [-1.259, 2.18, 1.799], [-2.518, 4.361, 1.799], [-8.812, 2.18, 1.799], [0.0, 4.361, 1.799], [-6.294, 2.18, 1.799], [-7.553, 4.361, 1.799], [-3.777, 2.18, 1.799], [-5.036, 4.361, 1.799], [0.0, 2.907, 2.313], [-1.259, 0.727, 2.313], [-7.553, 2.907, 2.313], [-8.812, 0.727, 2.313], [-5.036, 2.907, 2.313], [-6.294, 0.727, 2.313], [-2.518, 2.907, 2.313], [-3.777, 0.727, 2.313], [-0.0, 2.907, 3.851], [-1.259, 0.728, 3.849], [-7.554, 2.904, 3.854], [-8.811, 0.724, 3.851], [-5.038, 2.906, 3.854], [-6.296, 0.725, 3.853], [-2.52, 2.909, 3.851], [-3.778, 0.727, 3.851], [-1.26, 3.636, 4.361], [-10.068, 1.453, 4.362], [-2.518, 1.454, 4.361], [-3.78, 3.635, 4.365], [-7.554, 1.45, 4.366], [-8.811, 3.632, 4.364], [-5.039, 1.452, 4.365], [-6.296, 3.632, 4.367], [-1.258, 3.636, 5.9], [-10.071, 1.454, 5.903], [-2.52, 1.456, 5.901], [-3.778, 3.632, 5.907], [-8.812, 3.633, 5.906], [-7.554, 1.451, 5.91], [-5.038, 1.453, 5.909], [-6.296, 3.633, 5.914], [-2.519, 0.002, 6.407], [-1.26, 2.181, 6.406], [-10.069, 4.361, 6.413], [-8.811, 2.179, 6.416], [-5.037, 4.36, 6.422], [-3.779, 2.178, 6.416], [-6.297, 2.178, 6.425], [-7.555, 4.359, 6.423], [-1.259, 2.183, 7.951], [-2.515, 0.002, 7.954], [-0.0, -0.0, 7.96], [-3.77, 2.18, 7.968], [-8.811, 2.182, 7.969], [-5.035, -0.002, 7.981], [-6.295, 2.178, 7.986], [-7.557, 0.0, 7.98], [-1.257, 0.73, 8.434], [-2.512, 2.911, 8.437], [-0.003, 2.906, 8.439], [-3.77, 0.726, 8.444], [-5.029, 2.903, 8.455], [-8.819, 0.729, 8.449], [-7.556, 2.907, 8.459], [-6.296, 0.723, 8.462], [-1.245, 0.729, 9.83], [-2.511, 2.91, 9.835], [-10.077, 2.91, 9.838], [-3.751, 0.724, 9.852], [-8.837, 0.737, 9.856], [-5.019, 2.91, 9.873], [-7.554, 2.903, 9.877], [-6.296, 0.724, 9.884], [-7.943, 2.903, 12.428], [-6.292, 0.723, 12.431], [-4.638, 2.903, 12.427], [-9.62, 0.722, 12.452], [-1.252, 2.902, 12.427], [-2.957, 0.722, 12.449], [-2.926, 2.903, 14.672], [-1.251, 0.722, 14.676], [-9.646, 2.903, 14.675], [-4.606, 0.723, 14.682], [-6.286, 2.903, 14.684], [-7.965, 0.723, 14.685], [-6.284, 0.72, 17.108], [-7.965, 2.9, 17.106], [-9.644, 0.72, 17.106], [-1.25, 2.9, 17.104], [-2.926, 0.72, 17.105], [-4.604, 2.9, 17.105], [-7.962, 0.719, 19.519], [-9.64, 2.9, 19.518], [-1.25, 0.719, 19.516], [-2.93, 2.9, 19.517], [-4.608, 0.719, 19.518], [-6.285, 2.9, 19.52]]}, "structure_relaxed_in_r2scan": {"lattice_angstrom": [[0.0, 4.361, 0.0], [-10.071, 0.0, 0.0], [2.503, -0.031, 39.114]], "species": ["Ta", "Ta", "Ta", "Ta", "Ta", "Ta", "Ta", "Ta", "Ta", "Ta", "Ta", "Ta", "F", "F", "F", "F", "F", "F", "F", "F", "C", "C", "C", "C", "C", "C", "C", "C", "C", "C", "C", "C", "C", "C", "C", "C", "C", "C", "C", "C", "C", "C", "C", "C", "C", "C", "C", "C", "C", "C", "C", "C", "C", "C", "C", "C", "C", "C", "C", "C", "C", "C", "C", "C", "C", "C", "C", "C", "C", "C", "C", "C", "C", "C", "C", "C", "C", "C", "C", "C", "C", "C", "C", "C", "C", "C", "C", "C", "C", "C", "C", "C", "C", "C", "C", "C", "C", "C", "C", "C", "C", "C", "C", "C", "C", "C", "C", "C", "C", "C", "C", "C", "C", "C", "C", "C", "C", "C", "C", "C", "C", "C", "C", "C", "C", "C", "C", "C", "C", "C", "C", "C", "C", "C", "C", "C", "C", "C", "C", "C", "C", "C", "C", "C", "C", "C", "C", "C", "C", "C", "C", "C", "C", "C", "C", "C", "C", "C", "C", "C", "C", "C", "C", "C", "F", "F", "F", "F", "F", "F", "F", "F", "Ta", "Ta", "Ta", "Ta", "Ta", "Ta", "Ta", "Ta", "Ta", "Ta", "Ta", "Ta", "Ta", "Ta", "Ta", "Ta", "Ta", "Ta", "Ta", "Ta", "Ta", "Ta", "Ta", "Ta"], "cartesian_positions_angstrom": [[-5.434, 0.742, -16.077], [-2.079, 0.742, -16.078], [-3.756, 2.922, -16.072], [-8.792, 0.742, -16.086], [-7.111, 2.922, -16.083], [-0.402, 2.922, -16.083], [-7.129, 0.741, -13.768], [-0.386, 0.742, -13.767], [-3.755, 0.742, -13.778], [-8.793, 2.922, -13.764], [-5.451, 2.922, -13.768], [-2.062, 2.922, -13.768], [-3.776, 0.728, -9.84], [-2.519, 2.909, -9.84], [-5.035, 2.909, -9.841], [-1.261, 0.726, -9.84], [-6.297, 0.724, -9.839], [-10.073, 2.908, -9.839], [-8.814, 0.724, -9.838], [-7.554, 2.908, -9.84], [-3.776, 0.728, -8.477], [-2.519, 2.907, -8.477], [-5.035, 2.906, -8.478], [-1.258, 0.726, -8.478], [-6.295, 0.726, -8.477], [-10.071, 2.906, -8.477], [-8.811, 0.726, -8.476], [-7.553, 2.906, -8.478], [-3.777, 3.635, -7.975], [-2.517, 1.453, -7.974], [-5.036, 1.453, -7.973], [-6.293, 3.633, -7.975], [-1.26, 3.633, -7.975], [-10.07, 1.452, -7.973], [-7.553, 1.453, -7.972], [-8.812, 3.632, -7.974], [-3.777, 3.633, -6.426], [-5.035, 1.453, -6.424], [-2.518, 1.452, -6.425], [-6.294, 3.633, -6.426], [-1.259, 3.634, -6.426], [-7.552, 1.453, -6.424], [-10.071, 1.452, -6.425], [-8.812, 3.632, -6.426], [-3.776, 2.18, -5.911], [-5.036, 4.36, -5.912], [-2.518, 4.36, -5.911], [-6.294, 2.18, -5.911], [-1.259, 2.18, -5.912], [-7.554, 4.359, -5.912], [-10.07, 4.359, -5.911], [-8.812, 2.178, -5.911], [-3.776, 2.18, -4.369], [-5.036, 4.362, -4.37], [-10.07, -0.0, -4.369], [-7.552, 0.0, -4.37], [-2.517, 0.0, -4.369], [-8.811, 2.18, -4.369], [-1.258, 2.18, -4.37], [-6.293, 2.181, -4.369], [-3.777, 0.727, -3.856], [-5.035, 2.908, -3.856], [-1.258, 0.727, -3.856], [-2.517, 2.907, -3.856], [-8.811, 0.727, -3.855], [0.001, 2.907, -3.856], [-6.294, 0.727, -3.856], [-7.553, 2.907, -3.855], [-3.777, 0.727, -2.313], [-5.036, 2.907, -2.313], [-1.259, 0.727, -2.313], [-2.518, 2.907, -2.313], [-8.812, 0.727, -2.313], [0.0, 2.907, -2.313], [-6.294, 0.727, -2.313], [-7.553, 2.907, -2.313], [-2.518, 1.454, -1.799], [-3.777, 3.634, -1.799], [0.0, 1.454, -1.799], [-1.259, 3.634, -1.799], [-7.553, 1.454, -1.799], [-8.812, 3.634, -1.799], [-5.036, 1.454, -1.799], [-6.294, 3.634, -1.799], [-2.518, 1.454, -0.257], [-3.777, 3.634, -0.257], [0.0, 1.454, -0.257], [-1.259, 3.634, -0.257], [-7.553, 1.454, -0.257], [-8.812, 3.634, -0.257], [-5.036, 1.454, -0.257], [-6.294, 3.634, -0.257], [-1.259, 2.18, 0.257], [-2.518, 4.361, 0.257], [-8.812, 2.18, 0.257], [0.0, 4.361, 0.257], [-6.294, 2.18, 0.257], [-7.553, 4.361, 0.257], [-3.777, 2.18, 0.257], [-5.036, 4.361, 0.257], [-1.259, 2.18, 1.799], [-2.518, 4.361, 1.799], [-8.812, 2.18, 1.799], [0.0, 4.361, 1.799], [-6.294, 2.18, 1.799], [-7.553, 4.361, 1.799], [-3.777, 2.18, 1.799], [-5.036, 4.361, 1.799], [0.0, 2.907, 2.313], [-1.259, 0.727, 2.313], [-7.553, 2.907, 2.313], [-8.812, 0.727, 2.313], [-5.036, 2.907, 2.313], [-6.294, 0.727, 2.313], [-2.518, 2.907, 2.313], [-3.777, 0.727, 2.313], [-0.002, 2.906, 3.855], [-1.26, 0.727, 3.855], [-7.554, 2.906, 3.856], [-8.813, 0.725, 3.856], [-5.035, 2.907, 3.856], [-6.296, 0.726, 3.856], [-2.52, 2.908, 3.855], [-3.777, 0.727, 3.856], [-1.26, 3.634, 4.368], [-10.072, 1.453, 4.369], [-2.518, 1.454, 4.368], [-3.778, 3.634, 4.37], [-7.555, 1.453, 4.37], [-8.813, 3.632, 4.369], [-5.037, 1.454, 4.367], [-6.295, 3.633, 4.368], [-1.26, 3.635, 5.909], [-10.072, 1.453, 5.91], [-2.518, 1.454, 5.91], [-3.777, 3.633, 5.912], [-8.813, 3.633, 5.91], [-7.554, 1.452, 5.912], [-5.036, 1.453, 5.909], [-6.295, 3.633, 5.91], [-2.519, 0.0, 6.424], [-1.259, 2.181, 6.423], [-10.072, 4.36, 6.422], [-8.812, 2.179, 6.424], [-5.037, 4.361, 6.424], [-3.778, 2.179, 6.424], [-6.295, 2.18, 6.425], [-7.554, 4.359, 6.425], [-1.258, 2.181, 7.97], [-2.517, 0.001, 7.972], [0.001, 0.0, 7.97], [-3.776, 2.181, 7.973], [-8.812, 2.181, 7.973], [-5.034, -0.001, 7.974], [-6.294, 2.178, 7.975], [-7.554, -0.001, 7.975], [-1.258, 0.727, 8.473], [-2.516, 2.908, 8.474], [-0.0, 2.908, 8.476], [-3.776, 0.727, 8.476], [-5.035, 2.907, 8.477], [-8.813, 0.727, 8.476], [-7.553, 2.907, 8.477], [-6.294, 0.724, 8.478], [-1.263, 0.727, 9.836], [-2.516, 2.907, 9.836], [-10.069, 2.912, 9.838], [-3.776, 0.728, 9.84], [-8.809, 0.725, 9.839], [-5.037, 2.907, 9.842], [-7.553, 2.907, 9.841], [-6.293, 0.722, 9.842], [-7.98, 2.893, 13.466], [-6.286, 0.712, 13.479], [-4.592, 2.893, 13.466], [-9.657, 0.714, 13.477], [-1.252, 2.895, 13.472], [-2.918, 0.714, 13.478], [-2.935, 2.893, 15.787], [-1.252, 0.713, 15.793], [-9.641, 2.893, 15.786], [-4.611, 0.713, 15.781], [-6.288, 2.893, 15.771], [-7.965, 0.712, 15.779], [-6.289, 0.713, 18.182], [-7.965, 2.893, 18.187], [-9.645, 0.713, 18.187], [-1.253, 2.893, 18.189], [-2.931, 0.713, 18.188], [-4.612, 2.893, 18.188], [-7.966, 0.712, 20.626], [-9.645, 2.893, 20.629], [-1.253, 0.712, 20.63], [-2.931, 2.893, 20.629], [-4.611, 0.712, 20.626], [-6.289, 2.893, 20.629]]}}, {"contact_face": "(100)", "contact_strains_percent": [-3.0, -6.7], "area_angstrom2": 49.4, "formula": "C162F18Ta40", "electron_barrier_eV": 0.72, "hole_barrier_eV": 4.57, "interface_energy_J_per_m2": -2.83, "k_mesh": [6, 2, 1], "largest_force_eV_per_angstrom": 0.272, "relaxation_settled": false, "thickest_mixed_layer_angstrom": 0.0, "contact_atoms": 40, "contact_atoms_over_3.6_angstrom_from_the_semiconductors": 40, "structure_from_the_learned_potential": {"lattice_angstrom": [[0.0, 4.361, 0.0], [-11.33, -2.18, 0.0], [0.216, -0.099, 36.3]], "species": ["Ta", "Ta", "Ta", "Ta", "Ta", "Ta", "Ta", "Ta", "Ta", "Ta", "F", "F", "F", "F", "F", "F", "F", "F", "F", "C", "C", "C", "C", "C", "C", "C", "C", "C", "C", "C", "C", "C", "C", "C", "C", "C", "C", "C", "C", "C", "C", "C", "C", "C", "C", "C", "C", "C", "C", "C", "C", "C", "C", "C", "C", "C", "C", "C", "C", "C", "C", "C", "C", "C", "C", "C", "C", "C", "C", "C", "C", "C", "C", "C", "C", "C", "C", "C", "C", "C", "C", "C", "C", "C", "C", "C", "C", "C", "C", "C", "C", "C", "C", "C", "C", "C", "C", "C", "C", "C", "C", "C", "C", "C", "C", "C", "C", "C", "C", "C", "C", "C", "C", "C", "C", "C", "C", "C", "C", "C", "C", "C", "C", "C", "C", "C", "C", "C", "C", "C", "C", "C", "C", "C", "C", "C", "C", "C", "C", "C", "C", "C", "C", "C", "C", "C", "C", "C", "C", "C", "C", "C", "C", "C", "C", "C", "C", "C", "C", "C", "C", "C", "C", "C", "C", "C", "C", "C", "C", "C", "C", "C", "C", "C", "C", "C", "C", "C", "C", "C", "C", "F", "F", "F", "F", "F", "F", "F", "F", "F", "Ta", "Ta", "Ta", "Ta", "Ta", "Ta", "Ta", "Ta", "Ta", "Ta", "Ta", "Ta", "Ta", "Ta", "Ta", "Ta", "Ta", "Ta", "Ta", "Ta", "Ta", "Ta", "Ta", "Ta", "Ta", "Ta", "Ta", "Ta", "Ta", "Ta"], "cartesian_positions_angstrom": [[-9.3, -0.353, -13.705], [-7.038, 1.828, -13.705], [-4.771, -0.354, -13.701], [-0.236, 4.007, -13.701], [-2.505, 1.832, -13.697], [-9.298, 1.823, -12.081], [-4.772, 1.831, -12.078], [-0.233, 1.832, -12.079], [-7.035, -0.356, -12.081], [-2.501, -0.358, -12.073], [-10.07, -1.461, -9.872], [-3.778, 0.726, -9.876], [-1.258, 0.712, -9.875], [-6.299, 0.729, -9.874], [-7.556, -1.455, -9.873], [-5.036, 2.925, -9.864], [-2.521, 2.888, -9.86], [-8.803, 0.723, -9.871], [0.01, 2.914, -9.87], [-10.075, -1.459, -8.439], [-7.553, -1.451, -8.445], [-1.26, 0.724, -8.441], [-5.038, 2.905, -8.438], [-2.521, 2.91, -8.436], [-6.294, 0.727, -8.442], [-3.778, 0.723, -8.445], [-11.332, 0.722, -8.444], [-8.808, 0.73, -8.441], [-8.813, -0.728, -7.979], [-11.333, -0.728, -7.973], [-7.551, 1.457, -7.971], [-2.521, 1.451, -7.977], [-5.033, 1.453, -7.977], [-10.072, 1.448, -7.972], [-6.297, -0.726, -7.974], [-3.779, -0.728, -7.974], [-1.261, 3.63, -7.975], [-8.813, -0.731, -6.42], [-10.07, 1.452, -6.413], [-6.295, -0.725, -6.414], [-2.521, 1.453, -6.415], [-11.329, -0.731, -6.415], [-7.556, 1.455, -6.411], [-1.261, 3.631, -6.419], [-3.776, -0.729, -6.417], [-5.035, 1.452, -6.419], [-7.556, 0.0, -5.906], [-8.815, 2.179, -5.903], [-11.332, -2.186, -5.907], [-3.78, 2.181, -5.906], [-5.034, -0.001, -5.906], [-10.07, -0.002, -5.903], [-1.258, 2.178, -5.907], [-6.292, 2.179, -5.908], [-2.518, -0.003, -5.909], [-5.037, -0.002, -4.364], [-8.812, 2.18, -4.362], [-3.776, 2.178, -4.364], [-7.554, -0.004, -4.365], [-11.33, 2.18, -4.363], [-1.257, 2.179, -4.366], [-10.072, -0.003, -4.36], [-6.295, 2.18, -4.364], [-2.519, -0.0, -4.366], [-5.036, 2.905, -3.855], [-2.515, 2.905, -3.856], [-3.777, 0.724, -3.853], [-0.0, 2.906, -3.856], [-1.26, 0.727, -3.854], [-8.812, 0.723, -3.856], [-10.072, -1.455, -3.85], [-6.298, 0.725, -3.856], [-7.552, -1.454, -3.852], [-5.036, 2.907, -2.313], [-2.518, 2.907, -2.313], [-3.777, 0.727, -2.313], [0.0, 2.907, -2.313], [-1.259, 0.727, -2.313], [-8.812, 0.727, -2.313], [-10.071, -1.454, -2.313], [-6.294, 0.727, -2.313], [-7.553, -1.454, -2.313], [-3.777, -0.727, -1.799], [-1.259, 3.634, -1.799], [-2.518, 1.454, -1.799], [-10.071, 1.454, -1.799], [0.0, 1.454, -1.799], [-7.553, 1.454, -1.799], [-8.812, -0.727, -1.799], [-5.036, 1.454, -1.799], [-6.294, -0.727, -1.799], [-3.777, -0.727, -0.257], [-1.259, 3.634, -0.257], [-2.518, 1.454, -0.257], [-10.071, 1.454, -0.257], [0.0, 1.454, -0.257], [-7.553, 1.454, -0.257], [-8.812, -0.727, -0.257], [-5.036, 1.454, -0.257], [-6.294, -0.727, -0.257], [-2.518, 0.0, 0.257], [0.0, 4.361, 0.257], [-1.259, 2.18, 0.257], [-8.812, 2.18, 0.257], [-10.071, 0.0, 0.257], [-6.294, 2.18, 0.257], [-7.553, 0.0, 0.257], [-3.777, 2.18, 0.257], [-5.036, 0.0, 0.257], [-2.518, 0.0, 1.799], [0.0, 4.361, 1.799], [-1.259, 2.18, 1.799], [-8.812, 2.18, 1.799], [-10.071, 0.0, 1.799], [-6.294, 2.18, 1.799], [-7.553, 0.0, 1.799], [-3.777, 2.18, 1.799], [-5.036, 0.0, 1.799], [-1.259, 0.727, 2.313], [-10.071, -1.454, 2.313], [0.0, 2.907, 2.313], [-7.553, -1.454, 2.313], [-8.812, 0.727, 2.313], [-5.036, 2.907, 2.313], [-6.294, 0.727, 2.313], [-2.518, 2.907, 2.313], [-3.777, 0.727, 2.313], [-1.258, 0.726, 3.854], [-10.065, -1.453, 3.851], [0.0, 2.91, 3.853], [-7.554, -1.454, 3.857], [-8.812, 0.728, 3.853], [-5.034, 2.91, 3.855], [-6.296, 0.729, 3.856], [-2.518, 2.906, 3.854], [-3.778, 0.726, 3.855], [-8.812, -0.724, 4.365], [-5.037, 1.456, 4.367], [-7.555, 1.453, 4.366], [-10.07, 1.455, 4.364], [-2.518, 1.452, 4.366], [-6.294, -0.725, 4.366], [-3.775, -0.727, 4.367], [-1.26, 3.634, 4.367], [0.004, 1.454, 4.365], [-8.811, -0.729, 5.906], [-7.553, 1.453, 5.907], [-5.035, 1.454, 5.911], [-10.07, 1.454, 5.907], [-2.52, 1.454, 5.907], [-6.293, -0.726, 5.909], [-3.779, -0.724, 5.909], [-11.326, -0.726, 5.91], [-1.258, 3.636, 5.912], [-8.81, 2.177, 6.421], [-1.259, 2.178, 6.419], [-11.327, -2.178, 6.418], [-10.066, 0.001, 6.42], [-6.295, 2.18, 6.414], [-5.036, 0.002, 6.421], [-7.553, -0.0, 6.418], [-2.519, 0.001, 6.421], [-3.777, 2.183, 6.417], [-1.26, 2.187, 7.977], [-10.067, -0.001, 7.977], [-8.809, 2.178, 7.981], [-11.332, -2.177, 7.974], [-2.518, 0.001, 7.978], [-7.557, -0.002, 7.977], [-6.298, 2.181, 7.976], [-5.034, 0.006, 7.981], [-3.776, 2.18, 7.977], [-1.26, 0.732, 8.444], [-11.326, 0.733, 8.442], [-10.07, -1.457, 8.446], [-6.299, 0.728, 8.443], [-2.52, 2.907, 8.445], [-8.811, 0.724, 8.448], [-5.037, 2.912, 8.438], [-7.553, -1.454, 8.45], [-3.775, 0.728, 8.45], [-11.318, 0.722, 9.87], [-2.519, 2.912, 9.867], [-8.811, 0.727, 9.867], [-6.287, 0.722, 9.873], [-1.254, 0.738, 9.878], [-5.045, 2.913, 9.869], [-10.071, -1.462, 9.882], [-7.558, -1.452, 9.876], [-3.778, 0.736, 9.879], [-2.3, 1.726, 12.082], [-9.09, -0.455, 12.082], [-4.559, -0.458, 12.088], [-6.831, 1.72, 12.089], [-11.359, 1.72, 12.092], [-11.357, -0.45, 13.711], [-2.294, -0.456, 13.712], [-9.09, 1.724, 13.714], [-6.822, -0.454, 13.715], [-4.563, 1.728, 13.715], [-6.825, 1.726, 15.504], [-4.558, -0.453, 15.503], [-11.357, 1.727, 15.497], [-9.09, -0.454, 15.502], [-2.293, 1.727, 15.501], [-9.089, 1.727, 17.284], [-6.821, -0.454, 17.285], [-2.288, -0.453, 17.284], [-11.354, -0.453, 17.284], [-4.554, 1.727, 17.285], [-11.352, 1.728, 19.029], [-9.086, -0.453, 19.028], [-4.552, -0.453, 19.03], [-2.287, 1.728, 19.03], [-6.819, 1.727, 19.028], [-2.287, -0.451, 20.819], [-11.352, -0.451, 20.817], [-6.818, -0.453, 20.813], [-4.552, 1.729, 20.817], [-9.085, 1.727, 20.813]]}, "structure_relaxed_in_r2scan": {"lattice_angstrom": [[0.0, 4.361, 0.0], [-11.33, -2.18, 0.0], [0.195, -0.171, 39.343]], "species": ["Ta", "Ta", "Ta", "Ta", "Ta", "Ta", "Ta", "Ta", "Ta", "Ta", "F", "F", "F", "F", "F", "F", "F", "F", "F", "C", "C", "C", "C", "C", "C", "C", "C", "C", "C", "C", "C", "C", "C", "C", "C", "C", "C", "C", "C", "C", "C", "C", "C", "C", "C", "C", "C", "C", "C", "C", "C", "C", "C", "C", "C", "C", "C", "C", "C", "C", "C", "C", "C", "C", "C", "C", "C", "C", "C", "C", "C", "C", "C", "C", "C", "C", "C", "C", "C", "C", "C", "C", "C", "C", "C", "C", "C", "C", "C", "C", "C", "C", "C", "C", "C", "C", "C", "C", "C", "C", "C", "C", "C", "C", "C", "C", "C", "C", "C", "C", "C", "C", "C", "C", "C", "C", "C", "C", "C", "C", "C", "C", "C", "C", "C", "C", "C", "C", "C", "C", "C", "C", "C", "C", "C", "C", "C", "C", "C", "C", "C", "C", "C", "C", "C", "C", "C", "C", "C", "C", "C", "C", "C", "C", "C", "C", "C", "C", "C", "C", "C", "C", "C", "C", "C", "C", "C", "C", "C", "C", "C", "C", "C", "C", "C", "C", "C", "C", "C", "C", "C", "F", "F", "F", "F", "F", "F", "F", "F", "F", "Ta", "Ta", "Ta", "Ta", "Ta", "Ta", "Ta", "Ta", "Ta", "Ta", "Ta", "Ta", "Ta", "Ta", "Ta", "Ta", "Ta", "Ta", "Ta", "Ta", "Ta", "Ta", "Ta", "Ta", "Ta", "Ta", "Ta", "Ta", "Ta", "Ta"], "cartesian_positions_angstrom": [[-9.281, -0.263, -15.404], [-7.016, 1.918, -15.405], [-4.749, -0.263, -15.403], [-0.218, 4.098, -15.402], [-2.484, 1.917, -15.401], [-9.279, 1.918, -13.74], [-4.753, 1.918, -13.741], [-0.215, 1.918, -13.742], [-7.016, -0.262, -13.74], [-2.484, -0.263, -13.74], [-10.078, -1.454, -9.835], [-3.778, 0.727, -9.837], [-1.258, 0.728, -9.838], [-6.294, 0.727, -9.836], [-7.548, -1.456, -9.832], [-5.041, 2.909, -9.835], [-2.514, 2.906, -9.837], [-8.808, 0.729, -9.831], [-0.004, 2.912, -9.836], [-10.07, -1.454, -8.473], [-7.553, -1.452, -8.47], [-1.259, 0.728, -8.475], [-5.037, 2.908, -8.474], [-2.517, 2.908, -8.475], [-6.292, 0.729, -8.475], [-3.777, 0.724, -8.475], [-11.331, 0.727, -8.474], [-8.813, 0.728, -8.47], [-8.812, -0.727, -7.968], [-11.33, -0.727, -7.972], [-7.551, 1.454, -7.972], [-2.518, 1.455, -7.973], [-5.032, 1.455, -7.971], [-10.074, 1.454, -7.969], [-6.293, -0.724, -7.972], [-3.776, -0.729, -7.972], [-1.259, 3.637, -7.973], [-8.813, -0.727, -6.42], [-10.069, 1.455, -6.422], [-6.296, -0.727, -6.424], [-2.518, 1.453, -6.424], [-11.33, -0.727, -6.424], [-7.553, 1.454, -6.424], [-1.26, 3.634, -6.424], [-3.776, -0.726, -6.423], [-5.035, 1.452, -6.422], [-7.553, 0.001, -5.909], [-8.811, 2.18, -5.907], [-11.329, -2.18, -5.91], [-3.777, 2.18, -5.91], [-5.037, -0.001, -5.91], [-10.072, 0.001, -5.909], [-1.259, 2.18, -5.91], [-6.293, 2.179, -5.909], [-2.518, 0.001, -5.909], [-5.036, 0.001, -4.369], [-8.812, 2.181, -4.367], [-3.777, 2.18, -4.37], [-7.554, -0.0, -4.369], [-11.331, 2.18, -4.37], [-1.259, 2.181, -4.37], [-10.071, 0.0, -4.368], [-6.294, 2.18, -4.368], [-2.517, 0.0, -4.37], [-5.035, 2.908, -3.855], [-2.519, 2.907, -3.856], [-3.776, 0.726, -3.855], [-0.0, 2.908, -3.855], [-1.259, 0.728, -3.855], [-8.812, 0.727, -3.854], [-10.072, -1.453, -3.855], [-6.295, 0.726, -3.855], [-7.552, -1.454, -3.854], [-5.036, 2.907, -2.313], [-2.518, 2.907, -2.313], [-3.777, 0.727, -2.313], [0.0, 2.907, -2.313], [-1.259, 0.727, -2.313], [-8.812, 0.727, -2.313], [-10.071, -1.454, -2.313], [-6.294, 0.727, -2.313], [-7.553, -1.454, -2.313], [-3.777, -0.727, -1.799], [-1.259, 3.634, -1.799], [-2.518, 1.454, -1.799], [-10.071, 1.454, -1.799], [0.0, 1.454, -1.799], [-7.553, 1.454, -1.799], [-8.812, -0.727, -1.799], [-5.036, 1.454, -1.799], [-6.294, -0.727, -1.799], [-3.777, -0.727, -0.257], [-1.259, 3.634, -0.257], [-2.518, 1.454, -0.257], [-10.071, 1.454, -0.257], [0.0, 1.454, -0.257], [-7.553, 1.454, -0.257], [-8.812, -0.727, -0.257], [-5.036, 1.454, -0.257], [-6.294, -0.727, -0.257], [-2.518, 0.0, 0.257], [0.0, 4.361, 0.257], [-1.259, 2.18, 0.257], [-8.812, 2.18, 0.257], [-10.071, 0.0, 0.257], [-6.294, 2.18, 0.257], [-7.553, 0.0, 0.257], [-3.777, 2.18, 0.257], [-5.036, 0.0, 0.257], [-2.518, 0.0, 1.799], [0.0, 4.361, 1.799], [-1.259, 2.18, 1.799], [-8.812, 2.18, 1.799], [-10.071, 0.0, 1.799], [-6.294, 2.18, 1.799], [-7.553, 0.0, 1.799], [-3.777, 2.18, 1.799], [-5.036, 0.0, 1.799], [-1.259, 0.727, 2.313], [-10.071, -1.454, 2.313], [0.0, 2.907, 2.313], [-7.553, -1.454, 2.313], [-8.812, 0.727, 2.313], [-5.036, 2.907, 2.313], [-6.294, 0.727, 2.313], [-2.518, 2.907, 2.313], [-3.777, 0.727, 2.313], [-1.259, 0.727, 3.853], [-10.071, -1.453, 3.854], [0.0, 2.908, 3.854], [-7.552, -1.453, 3.854], [-8.814, 0.725, 3.854], [-5.036, 2.907, 3.855], [-6.295, 0.73, 3.855], [-2.517, 2.91, 3.854], [-3.775, 0.725, 3.854], [-8.812, -0.728, 4.368], [-5.033, 1.453, 4.367], [-7.557, 1.454, 4.366], [-10.071, 1.454, 4.367], [-2.518, 1.456, 4.366], [-6.294, -0.724, 4.368], [-3.777, -0.727, 4.368], [-1.258, 3.635, 4.368], [-0.0, 1.454, 4.368], [-8.812, -0.728, 5.908], [-7.553, 1.457, 5.907], [-5.037, 1.454, 5.907], [-10.072, 1.456, 5.907], [-2.517, 1.454, 5.905], [-6.294, -0.726, 5.908], [-3.776, -0.728, 5.908], [-11.33, -0.727, 5.907], [-1.258, 3.637, 5.908], [-8.813, 2.18, 6.422], [-1.259, 2.182, 6.42], [-11.329, -2.178, 6.425], [-10.071, 0.0, 6.42], [-6.294, 2.182, 6.425], [-5.034, 0.001, 6.423], [-7.553, 0.002, 6.42], [-2.518, 0.002, 6.42], [-3.777, 2.178, 6.421], [-1.261, 2.181, 7.968], [-10.069, 0.002, 7.969], [-8.811, 2.186, 7.97], [-11.335, -2.181, 7.971], [-2.52, -0.001, 7.969], [-7.554, 0.004, 7.968], [-6.292, 2.176, 7.975], [-5.034, -0.004, 7.972], [-3.774, 2.18, 7.968], [-1.262, 0.729, 8.471], [-11.331, 0.725, 8.468], [-10.076, -1.453, 8.468], [-6.294, 0.722, 8.473], [-2.517, 2.907, 8.472], [-8.812, 0.731, 8.468], [-5.032, 2.905, 8.476], [-7.55, -1.449, 8.468], [-3.776, 0.728, 8.471], [-11.333, 0.726, 9.831], [-2.516, 2.912, 9.834], [-8.816, 0.734, 9.832], [-6.29, 0.73, 9.837], [-1.253, 0.725, 9.834], [-5.035, 2.901, 9.84], [-10.085, -1.46, 9.831], [-7.548, -1.461, 9.83], [-3.78, 0.731, 9.835], [-2.285, 1.746, 13.438], [-9.088, -0.434, 13.436], [-4.551, -0.434, 13.439], [-6.82, 1.747, 13.438], [-11.352, 1.746, 13.439], [-11.352, -0.434, 15.093], [-2.288, -0.434, 15.092], [-9.086, 1.747, 15.09], [-6.82, -0.434, 15.09], [-4.554, 1.747, 15.09], [-6.82, 1.747, 16.81], [-4.554, -0.434, 16.811], [-11.352, 1.747, 16.813], [-9.086, -0.434, 16.811], [-2.288, 1.747, 16.812], [-9.086, 1.747, 18.611], [-6.82, -0.434, 18.611], [-2.289, -0.434, 18.612], [-11.352, -0.434, 18.612], [-4.555, 1.747, 18.611], [-11.353, 1.747, 20.415], [-9.086, -0.434, 20.415], [-4.554, -0.434, 20.415], [-2.288, 1.747, 20.415], [-6.82, 1.747, 20.415], [-2.288, -0.434, 22.214], [-11.352, -0.434, 22.213], [-6.82, -0.433, 22.212], [-4.554, 1.747, 22.213], [-9.087, 1.747, 22.212]]}}], "notes_on_the_results": {"notes": ["the relaxation of cells 2, 3 and 4 stopped before it had settled, so those values aren't a fully relaxed interface's"]}, "run_times": ["structure search with the learned potential PET-MAD, 4 runs (170 to 220 atoms): 1,160 to 1,748 s each on 16 vCPUs (AMD EPYC).", "r²SCAN relaxation in our DFT code, 4 runs (170 to 220 atoms): 537 to 1,136 s each on 16 vCPUs (AMD EPYC, Intel Xeon).", "r²SCAN single point in our DFT code, 4 runs (170 to 220 atoms): 528 to 1,134 s each on 16 vCPUs (AMD EPYC, Intel Xeon)."]}